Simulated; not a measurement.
{"formula": "CaCo3Si4O12", "space_group": "P1", "property": "effective masses", "method": {"name": "r²SCAN+U without spin–orbit coupling or phonons, as the bare bands' conductivity masses, averaged over each edge's carriers at 300 K", "program": "The DFT code and BoltzTraP2 26.3.1"}, "notes": ["A carrier's mass is the harmonic mean over directions.", "The distance to the next band is the least at one k-point, among the states within 0.1 eV of the edge.", "The moments are held in their order, which a real crystal may have lost at 300 K. Another order, even of nearly the same energy, can halve or double a heavy mass.", "Values are capped at 50 mₑ. A heavier mass is only rough, and the interpolation's noise can make it far too light.", "These masses can depend strongly on the U, and with the same U two codes differed by a quarter in one of our tests. Real carriers in such a crystal may hop as small polarons, which are left out.", "The remaining notes are on the crystal's structure and ground state.", "In our tests on oxides, the gap in r²SCAN with a U missed measured ones by 0.5 eV on average, and was about as often too wide as too narrow.", "r²SCAN+U can choose the wrong magnetic order, or give one to a crystal that really has none.", "With a U, an order of the d orbitals can distort a crystal far more than it really does."], "caution": "Some of these results are doubtful; see the notes after them.", "structure": {"cell": {"a": 5.25, "b": 6.622, "c": 6.626, "alpha": 84.98, "beta": 77.43, "gamma": 77.66}, "sites": [["Ca", "1a", 0, 0, 0], ["Co", "1a", 0.0003, 0.3896, 0.613], ["Co", "1a", 0.5005, 0.1999, 0.8007], ["Co", "1a", 0.5005, 0.5564, 0.4469], ["Si", "1a", 0.4908, 0.1022, 0.3194], ["Si", "1a", 0.5091, 0.6815, 0.8997], ["Si", "1a", 0.9992, 0.9152, 0.4958], ["Si", "1a", 0.9997, 0.5038, 0.0862], ["O", "1a", 0.098, 0.3284, 0.9168], ["O", "1a", 0.1155, 0.6793, 0.5638], ["O", "1a", 0.2419, 0.6339, 0.0719], ["O", "1a", 0.2473, 0.9815, 0.3193], ["O", "1a", 0.3978, 0.2694, 0.4991], ["O", "1a", 0.4207, 0.9098, 0.8092], ["O", "1a", 0.5802, 0.1924, 0.0907], ["O", "1a", 0.6023, 0.5031, 0.7309], ["O", "1a", 0.753, 0.6807, 0.0194], ["O", "1a", 0.7572, 0.9293, 0.3664], ["O", "1a", 0.8823, 0.4352, 0.3214], ["O", "1a", 0.9028, 0.0836, 0.6718]], "relaxed_in": "r²SCAN+U (U = 2.3 eV on Co)", "starting_structure": "a calculated one from the Materials Project"}, "values": {"electron_mass_mₑ": 35, "electron_masses_by_direction_mₑ": {"along a": 12, "along [01−1]": "over 50", "at 14° from [1−1−1]": "over 50"}, "electron_density_of_states_mass_mₑ": 14, "effective_density_of_conduction_states_at_300_K_per_cm3": 1.3e+21, "distance_to_the_next_conduction_band_of_its_spin_eV": 0.53, "hole_mass_mₑ": "over 50", "hole_masses_by_direction_mₑ": {"at 6° from a": 45, "at 5° from [01−1]": "over 50", "at 15° from [011]": "over 50"}, "hole_density_of_states_mass_mₑ": 19, "effective_density_of_valence_states_at_300_K_per_cm3": 2.1e+21, "distance_to_the_next_valence_band_of_its_spin_eV": 0.08}, "ground_state": {"method": "r²SCAN+U", "program": "dft", "energy_above_hull_meV_per_atom": 14, "magnetic_order": "antiferromagnetic"}, "notes_on_the_results": {"notes": ["Electrons: 12.3 mₑ along a, 260 along [01−1] and 2700 at 14° from [1−1−1], with a harmonic mean of 35.1. Their density-of-states mass, with all bands and valleys, is 14.1 mₑ. At the edge's own wavevector, the next band of its spin lies 0.67 eV higher. Among the states within 0.1 eV of the edge, that vertical distance falls to about 0.53 eV.", "Holes: 45.2 mₑ at 6° from a, 150 at 5° from [01−1] and 500 at 15° from [011], with a harmonic mean of 97. Their density-of-states mass, with all bands and valleys, is 18.9 mₑ. At the edge's own wavevector, the next band of its spin lies 0.19 eV lower. Among the states within 0.1 eV of the edge, that vertical distance falls to about 0.08 eV.", "HSE06 puts a band edge in another valley, so the masses may differ from these.", "The magnetic cell is twice as large as the crystal's primitive cell. That folds the bands, so the next band can be the same one, brought from another wavevector.", "The remaining notes are on the crystal's structure and ground state.", "The crystal's structure is within 0.1 Å of space group C2.", "The crystal's relaxation began in space group C2 with 20 atoms in the primitive cell, and didn't keep that symmetry."], "on_the_method": {"known_error": "We have no test on magnets or on bands as narrow as its electrons' and holes', whose masses depend strongly on the functional and the U, and whose real carriers often hop as small polarons."}}, "run_times": {"this_property": ["r²SCAN+U single point with band energies, 5 runs (40 atoms, 96 k-points, spin-polarised): from 58 s (bands at 1 k-point) to 6.5 min (bands at 320 k-points) on 16 vCPUs (AMD EPYC), summing to 17 min.", "BoltzTraP2, band interpolation and Boltzmann transport (40 atoms, 12 bands, 68 irreducible k-points): 5 s on 4 vCPUs (AMD EPYC).", "Together these used 4.4 vCPU-hours."]}}